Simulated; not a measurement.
{"formula": "Mg2NiAs2", "space_group": "P6_3/mmc", "property": "electric field gradients and quadrupole couplings", "method": {"name": "r²SCAN", "program": "our DFT code", "known_error": "In our tests on 74 crystals, 83 quadrupole couplings of various elements lay typically 10% from the measured ones, and within 25% four times in five, though small ones can be far off."}, "notes": ["The gradients are for atoms at rest. Vzz is the tensor's principal value of largest size. A coupling is the size of eQVzz/h, for the isotope's tabulated quadrupole moment Q (Stone, IAEA, INDC(NDS)-0833, 2021). A site's number counts its element's sites in the structure's order.", "The gradient at Ni is less sure than the known error says. In our repeats of gradients over 0.3 × 10²¹ V/m² that passed our other checks, our DFT code's and VASP's sizes differed by over a quarter at 17 of 48 sites of Ni and 12 of 44 of Ir, against 4% of all others."], "caution": "Some of these results are doubtful; see the notes after them.", "values": {"sites": {"Mg": {"Vzz_1e21_V_per_m2": 0.48, "asymmetry": 0.0, "isotope": "25Mg", "quadrupole_coupling_size_MHz": 2.32, "highest_NQR_line_MHz": 0.697}, "Ni": {"Vzz_1e21_V_per_m2": 5.18, "asymmetry": 0.0, "isotope": "61Ni", "quadrupole_coupling_size_MHz": 20.3, "highest_NQR_line_MHz": 10.1}, "As1": {"Vzz_1e21_V_per_m2": 30.2, "asymmetry": 0.0, "Vzz_axis": "along c (towards a neighbouring Ni)", "isotope": "75As", "quadrupole_coupling_size_MHz": 227, "highest_NQR_line_MHz": 113}, "As2": {"Vzz_1e21_V_per_m2": 2.76, "asymmetry": 0.0, "Vzz_axis": "along c", "isotope": "75As", "quadrupole_coupling_size_MHz": 20.8, "highest_NQR_line_MHz": 10.4}}}, "structure": {"cell": {"a": 4.083, "c": 11.82}, "sites": [["Mg", "4f", "1/3", "2/3", 0.6074], ["Ni", "2b", 0, 0, 0.25], ["As", "2a", 0, 0, 0], ["As", "2c", "1/3", "2/3", 0.25]], "relaxed_in": "r²SCAN", "starting_structure": "a calculated one from the Alexandria database"}, "ground_state": {"method": "r²SCAN", "program": "our DFT code", "energy_above_hull_meV_per_atom": 135, "magnetic_order": "none"}, "notes_on_the_results": {"notes": ["At As2, a coarser mesh of k-points changes the gradient by 12%.", "By Löwdin's projections, As1's p orbital along the axis of Vzz holds 1.28 electrons, and the two across it 1.70 each on average; As2's p orbital along the axis of Vzz holds 1.45 electrons, and the two across it 1.46 each on average. These counts move charge from anions to cations, so they compare only between sites with like neighbours, and to about 0.03 electron. In our tests such counts followed large changes of a gradient, but not always those of about 10%.", "At Mg and Ni, a coarser mesh of k-points may change the gradient by up to a quarter, or by 0.04 × 10²¹ V/m² where it is small."]}, "run_times": {"this_property": ["Our DFT code, r²SCAN single point with electric field gradients, 2 runs (10 atoms): 8 s (1,536 k-points) and 13 s (2,800 k-points) on 16 vCPUs (AMD EPYC).", "Our DFT code, r²SCAN single point (10 atoms, 720 k-points): 35 s on 4 vCPUs (Intel Xeon).", "Together these used 7.9 vCPU-minutes."]}}